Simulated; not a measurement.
{"formula": "Ta", "space_group": "Im-3m", "property": "relaxed structure and ground state", "method": {"name": "optB86b-vdW", "program": "VASP 6.6.1", "in_general": "The crystal is relaxed with density functional theory in VASP, a plane-wave PAW code, using optB86b-vdW, a nonlocal van der Waals functional, with spin. DFT starts from a learned potential's guess (PET-MAD or PET-OMat) where that lies near the starting structure, and from the starting structure too where the guess goes far. A few collinear magnetic orders are tried wherever a moment survives, and the relaxation keeps the starting symmetry unless such an order lowers it. All this is at 0 K, for perfectly ordered crystals, without zero-point energy, spin–orbit coupling or a Hubbard U. VASP gives the energies, forces and stresses, and our own optimiser moves the atoms and the cell, with the stress corrected for the finite cutoff."}, "structure": {"cell": {"a": 3.295}, "sites": [["Ta", "2a", 0, 0, 0]], "relaxed_in": "optB86b-vdW", "starting_structure": "a measured one from the Crystallography Open Database", "before_relaxation": {"space_group": "Im-3m", "cell": {"a": 3.303}, "sites": [["Ta", "2a", 0, 0, 0]]}}, "values": {"volume_Å3_per_atom": 17.88, "density_g_per_cm3": 16.8, "formation_energy_eV_per_atom": 0.0, "band_gap_eV": 0.0, "magnetic_order": "none"}, "measured": ["Measured at an unlisted temperature: a = 3.303 Å (Mueller, Scripta Metallurgica, 1977; COD 1541266). The relaxed volume is 0.7% smaller."], "notes_on_the_results": {"notes": ["Relaxed Ta: space group Im-3m, 1 atom in the primitive cell, 17.88 Å³ per atom, 16.80 g/cm³", "Neighbours: Ta has 14 Ta (8 at 2.85 and 6 at 3.29 Å).", "Formation energy: 0.000 eV per atom, from bcc Ta (space group Im-3m).", "Magnetism: no moments. No lower state came from starting with parallel or opposed spins.", "Band gap (optB86b-vdW): none, so it is a metal. The density of states at the Fermi level, averaged over about 0.1 eV, is 1.32 per eV per atom."]}, "run_times": {"this_calculation": ["VASP, optB86b-vdW single point, 6 runs (light settings): from 9 s (1 atom, 2,048 k-points) to 34 s (2 atoms, 1,024 k-points, spin-polarised) on 16 vCPUs, summing to 96 s.", "The learned potential PET-OMat, finite-difference Hessian to precondition DFT's relaxation, 2 runs (1 atom): 10 to 11 s each on 4 vCPUs (AMD EPYC).", "VASP, optB86b-vdW relaxation, 2 runs (1 atom, 3 steps): 32 s (19×19×19 k-mesh) and 36 s (14×14×14 k-mesh) on 16 vCPUs.", "VASP, optB86b-vdW single point with band energies (1 atom, 14×14×14 k-mesh, bands at 198 k-points): 19 s on 16 vCPUs (AMD EPYC).", "Together these used 50 vCPU-minutes."]}}